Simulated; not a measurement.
{"formula": "AgTeO4", "space_group": "Cccm", "property": "band gap", "method": {"name": "HSE06, without phonons or spin–orbit coupling, but for the values that name the coupling", "program": "dft", "known_error": "We have no test on such magnets, and in our tests on 44 magnetic insulators of 3d metals HSE06 missed the measured gap by 0.7 eV on average."}, "notes": ["That is with the moments along c, and is only an estimate, since a magnet's band edges may be other states in the two methods.", "Coordinates of k are in the reciprocal axes of the conventional cell.", "The remaining notes are on the crystal's structure and ground state.", "r²SCAN can choose the wrong magnetic order, or give one to a crystal that really has none."], "structure": {"cell": {"a": 5.388, "b": 10.87, "c": 5.956}, "sites": [["Ag", "4e", 0.25, 0.25, 0], ["Te", "4a", 0, 0, 0.25], ["O", "8h", 0, 0.1756, 0.25], ["O", "8l", 0.2402, 0.0056, 0]], "relaxed_in": "r²SCAN", "starting_structure": "a calculated one from the Alexandria database"}, "values": {"band_gap_eV": 1.75, "gap_type": "direct", "valence_top_at": "zone-boundary point k = (0.5, 0.5, 0.5)", "conduction_bottom_at": "zone-boundary point k = (0.5, 0.5, 0.5)", "least_direct_gap_eV": 1.75, "band_gap_with_spin_orbit_eV": 1.74, "sizes_of_the_largest_moments_within_atomic_spheres_μB": {"Ag": 0.48}}, "ground_state": {"method": "r²SCAN", "program": "dft", "energy_above_hull_meV_per_atom": 80, "band_gap_eV": 0.37, "band_gap_with_spin_orbit_eV": 0.37, "magnetic_order": "antiferromagnetic"}, "notes_on_the_results": {"notes": ["The gap with spin–orbit coupling is HSE06's, less the 0.01 eV that the coupling takes from the gap in r²SCAN on this structure.", "The coupling changes the ground state's gap by at most a third, and on average narrows its direct gaps by under a third of the least one, so the bands are taken not to be inverted by it.", "The remaining notes are on the crystal's structure and ground state.", "The crystal's relaxation began in space group P2/m with 12 atoms in the primitive cell, and ended within 0.03 Å of the higher symmetry of space group Cccm.", "The crystal lies 80 meV per atom above another structure of this formula, one built by analogy with a form of AgNpO₄, in space group P2_1/c."]}, "run_times": {"this_property": ["HSE06 single point with band energies (12 atoms, 48 k-points, bands at 7 k-points, spin-polarised): 33 s on 16 vCPUs (AMD EPYC)."]}}